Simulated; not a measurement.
{"material": "Fm-3m LaSe(100) on P6₃/mmc AuSn(10-10)", "family": "joints between two conductors", "design": {"substrate": "AuSn", "film": "LaSe", "fit": 1}, "method": "One abrupt interface between two stoichiometric slabs in vacuum, at 0 K, with the film strained to the substrate. Indices are on the axes of each space group's standard setting. Each crystal was relaxed beforehand in r²SCAN+rVV10 in VASP. The learned potential PET-MAD ranked its faces and endings, and with D3 chose the arrangement, and but for magnetic metals and some other magnets set the film's thinning and inner displacements and each slab's far face, which DFT holds as they are. r²SCAN+rVV10 in our DFT code (PAW, 480 eV, dipole correction) relaxed up to 6 Å on each side of the interface, and the same atoms of each slab alone, for up to three pairs of endings. The values are those of the pair with the highest work of separation less the cost of its two cuts, which is the potential's less what the bare slabs gain in DFT.", "check_against_measurements": {"summary": "The works were compared with published values for 30 pairs. The 6 pairs of solid elements, whose values rest on estimated surface energies, were 0.27 J/m² off (root mean square), but the 24 of a metal on a carbide, nitride or boride, mostly measured as liquid drops and then raised by 28% (the median by which the solid metals' calculated surface energies exceed their liquids' measured surface tensions), were 1.3 J/m² too high on average, and their differences hardly beat predicting none (1.15 against 1.26 J/m²). The work functions of 41 faces, nearly all of elements, were 0.31 eV off, and 0.11 eV too low on average. Works between other compounds, and the distance, are unchecked. About a fifth of the library was added after this comparison: most of its magnets, ordered alloys and semimetals, every crystal of over 24 atoms, and those with Pr, Nd or a noble gas.", "properties": {"work of separation": {"bar": "missed, with an error in a change of 1.18 J/m², against a bar of 0.45 and 1.44 for predicting no change", "least_change_taken_as_resolved": "1.45 J/m²"}, "contact potential": {"bar": "missed, with an error in a change of 0.41 eV, against a bar of 0.30 and 0.82 for predicting no change", "least_change_taken_as_resolved": "0.45 eV"}}}, "warnings": ["Nothing tests how far the two crystals would react in time, or whether this interface could be grown. Other faces, endings or oxygen contents can give very different values."], "substrate": {"formula": "AuSn", "space_group": "P6_3/mmc", "lattice_lengths_A": [4.334, 4.334, 5.586], "face": "(10-10)", "cells_in_the_ending": 1, "outer_planes_before_relaxing": "Sn, Au₂ at 1.3 Å, Sn at 2.5 Å", "on_the_relaxed_bare_face": "each element's outermost atom lies at a depth of 0.0 Å for Sn and 1.2 Å for Au", "bare_work_function_eV": 4.37}, "film": {"formula": "LaSe", "space_group": "Fm-3m", "lattice_lengths_A": [6.083, 6.083, 6.083], "face": "(100)", "cells_in_the_ending": 1, "outer_planes_before_relaxing": "LaSe, LaSe at 3.0 Å", "on_the_relaxed_bare_face": "each element's outermost atom lies at a depth of 0.0 Å for Se and 0.3 Å for La", "note": "The lattice lengths are the unstrained crystal's, and the bare levels the strained film's.", "bare_work_function_eV": 2.32}, "fit": "4 cells of LaSe(100) on 3 of AuSn(10-10), with [011] along [1-210], in 72.6 Å² and 80 atoms; the film is strained by +0.8% and −2.6% in the plane and +0.5% along its normal", "values": {"work_of_separation_J_per_m2": 1.3, "shortest_distance_across_A": 3.13, "contact_potential_eV": -2.05}, "standard_errors": {}, "definitions": {"work_of_separation_J_per_m2": "The energy to part the interface into two relaxed slabs, with the film still strained.", "shortest_distance_across_A": "The shortest distance between an atom of the substrate and one of the film.", "contact_potential_eV": "The film's work function less the substrate's, on the bare faces that join."}, "search": ["the learned potential PET-MAD, with D3's dispersion, relaxed 32 placings, and has a work of separation of 1.39 J/m² for this one", "AuSn ends, before relaxing and in one cell of its face, in Sn, Au₂ at 1.3 Å, Sn at 2.5 Å", "LaSe ends, before relaxing and in one cell of its face, in LaSe, LaSe at 3.0 Å"], "other_endings": [], "bonding": "shortest distance across 3.13 Å (Se–Sn, the film's atom first); contacts within 1.17 times their covalent radii and 0.7 Å of both atoms' shortest: La–Au 11.0 per nm² at 3.15–3.84 Å, La–Sn 8.3 per nm² at 3.24–3.37 Å", "structure": {"cell_A": [[4.334, 0.0, 0.0], [0.0, 16.757, 0.0], [0.0, 0.0, 38.4]], "symbols": "Sn Au Au Sn Sn Au Au Sn Sn Au Au Sn Sn Au Au Sn Sn Au Au Sn Sn Au Au Sn Sn Au Au Sn Sn Au Au Sn Sn Au Au Sn Sn Au Au Sn Sn Au Au Sn Sn Au Au Sn La Se La Se La Se La Se La Se La Se La Se La Se La Se La Se La Se La Se La Se La Se La Se La Se", "substrate_atoms": 48, "positions_from_the_learned_potential_A": [[0.02, 1.4, 6.54], [2.18, 16.75, 7.69], [2.19, 2.8, 7.69], [0.02, 4.19, 8.8], [2.17, 1.4, 10.18], [0.0, 0.0, 11.34], [0.0, 2.79, 11.34], [2.17, 4.19, 12.59], [0.0, 1.4, 13.84], [2.17, 16.75, 15.07], [2.17, 2.79, 15.03], [0.0, 4.29, 16.2], [2.16, 1.07, 17.64], [4.33, 0.15, 19.42], [4.32, 2.66, 18.33], [2.16, 3.88, 19.69], [0.02, 6.98, 6.54], [2.18, 5.58, 7.69], [2.19, 8.39, 7.69], [0.02, 9.77, 8.8], [2.17, 6.98, 10.18], [0.0, 5.59, 11.34], [0.0, 8.38, 11.34], [2.17, 9.77, 12.59], [0.0, 6.98, 13.84], [2.17, 5.6, 15.07], [2.17, 8.35, 15.13], [4.33, 9.66, 16.31], [2.16, 6.95, 17.79], [4.32, 5.49, 19.06], [4.33, 8.29, 19.18], [2.16, 9.92, 19.79], [0.02, 12.57, 6.54], [2.18, 11.16, 7.69], [2.19, 13.97, 7.69], [0.02, 15.36, 8.8], [2.17, 12.57, 10.18], [0.0, 11.17, 11.34], [0.0, 13.96, 11.34], [2.17, 15.36, 12.59], [0.0, 12.57, 13.84], [2.17, 11.14, 15.06], [2.17, 13.93, 15.02], [0.0, 15.35, 16.27], [2.16, 12.62, 17.53], [4.33, 11.21, 18.6], [4.33, 13.99, 18.71], [2.16, 15.26, 19.83], [2.16, 12.98, 31.55], [4.33, 15.07, 31.86], [4.33, 15.07, 28.69], [2.16, 12.98, 28.65], [2.16, 12.97, 25.63], [4.33, 15.08, 25.52], [4.33, 15.12, 22.23], [2.16, 12.91, 22.64], [2.16, 8.79, 31.55], [4.33, 10.88, 31.86], [4.33, 10.88, 28.69], [2.16, 8.79, 28.65], [2.16, 8.78, 25.69], [4.33, 10.87, 25.5], [4.32, 10.82, 22.09], [2.16, 8.65, 22.76], [2.16, 4.6, 31.55], [4.33, 6.7, 31.86], [4.33, 6.69, 28.69], [2.16, 4.6, 28.65], [2.16, 4.61, 25.67], [4.33, 6.69, 25.55], [4.33, 6.7, 21.98], [2.16, 4.69, 22.73], [2.16, 0.41, 31.55], [4.33, 2.51, 31.86], [4.33, 2.5, 28.69], [2.16, 0.41, 28.65], [2.17, 0.43, 25.65], [4.33, 2.53, 25.54], [4.33, 2.52, 21.85], [2.15, 0.55, 22.71]], "relaxed_positions_A": [[0.02, 1.4, 6.54], [2.18, 16.75, 7.69], [2.19, 2.8, 7.69], [0.02, 4.19, 8.8], [2.17, 1.4, 10.18], [0.0, 0.0, 11.34], [0.0, 2.79, 11.34], [2.17, 4.19, 12.59], [0.0, 1.4, 13.84], [2.17, 16.76, 15.07], [2.17, 2.79, 15.06], [-0.0, 4.3, 16.19], [2.16, 1.1, 17.64], [4.33, 0.17, 19.41], [4.32, 2.69, 18.33], [2.16, 3.9, 19.68], [0.02, 6.98, 6.54], [2.18, 5.58, 7.69], [2.19, 8.39, 7.69], [0.02, 9.77, 8.8], [2.17, 6.98, 10.18], [0.0, 5.59, 11.34], [0.0, 8.38, 11.34], [2.17, 9.77, 12.59], [0.0, 6.98, 13.84], [2.17, 5.6, 15.1], [2.17, 8.34, 15.13], [4.33, 9.67, 16.3], [2.16, 6.97, 17.8], [4.32, 5.51, 19.06], [4.33, 8.31, 19.21], [2.16, 9.93, 19.79], [0.02, 12.57, 6.54], [2.18, 11.16, 7.69], [2.19, 13.97, 7.69], [0.02, 15.36, 8.8], [2.17, 12.57, 10.18], [0.0, 11.17, 11.34], [0.0, 13.96, 11.34], [2.17, 15.36, 12.59], [0.0, 12.57, 13.84], [2.17, 11.14, 15.07], [2.17, 13.95, 15.04], [-0.0, 15.37, 16.3], [2.16, 12.62, 17.54], [4.33, 11.2, 18.59], [4.33, 13.98, 18.73], [2.16, 15.27, 19.82], [2.16, 12.98, 31.55], [4.33, 15.07, 31.85], [4.33, 15.07, 28.68], [2.16, 12.98, 28.64], [2.16, 12.96, 25.65], [4.33, 15.07, 25.48], [4.33, 15.1, 22.22], [2.16, 12.9, 22.65], [2.16, 8.79, 31.55], [4.33, 10.88, 31.85], [4.33, 10.88, 28.68], [2.16, 8.79, 28.64], [2.16, 8.77, 25.7], [4.33, 10.87, 25.46], [4.33, 10.81, 22.12], [2.16, 8.66, 22.76], [2.16, 4.6, 31.55], [4.33, 6.7, 31.85], [4.33, 6.69, 28.68], [2.16, 4.6, 28.64], [2.16, 4.6, 25.69], [4.33, 6.68, 25.5], [4.33, 6.7, 21.97], [2.16, 4.66, 22.72], [2.16, 0.41, 31.55], [4.33, 2.51, 31.85], [4.33, 2.5, 28.68], [2.16, 0.41, 28.64], [2.16, 0.43, 25.67], [4.33, 2.52, 25.49], [4.33, 2.49, 21.84], [2.16, 0.54, 22.72]], "largest_force_eV_per_A": 0.021}, "run_times": ["structure search with the learned potential PET-MAD and D3 (80 atoms): 112 s on 16 vCPUs (AMD EPYC).", "r²SCAN+rVV10 relaxation of a slab in our DFT code, 3 runs (32 to 80 atoms): 37 to 140 s each on 16 vCPUs (AMD EPYC).", "r²SCAN+rVV10 single point of a slab in our DFT code, 3 runs (32 to 80 atoms): 50 to 232 s each on 16 vCPUs (AMD EPYC, Intel Xeon)."]}